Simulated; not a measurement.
{"formula": "HfO2", "space_group": "P2_1/c", "property": "a dopant's or impurity's charge states, levels and formation energy", "of": {"defect": "As on O's site", "site": ["O", "4e", 0.4299, 0.1661, 0.6561]}, "series": ["Guests on O's site in HfO2 (P2_1/c)", "As on O's site in different crystals"], "results": {"r²SCAN": {"method": {"name": "r²SCAN supercell at one k-point, searched from several starting structures in PBEsol, corrected for its size, and set against HSE06's band edges, with the energies of the states that are stable or nearly so from a larger supercell of 144 atoms", "program": "VASP 6.6.1 for the supercells and the alignment of the band edges, and our DFT code for the host's permittivities, gap in HSE06 and competing phases, with our own scripts for the search, the relaxations and the size correction", "known_error": "As it's run here, 23 levels of single acceptors were 0.20 eV from measured ones on average, or 48% of their mean depth, and mostly too deep. It gave no value for 1 more, which may be the harder ones. The tests of the method as it's run here weren't blind: the calculation, and our rules for which values count, were refined after results on those cases had been seen, though nothing was fitted to them. With earlier builds and no larger supercell, a blind test missed our pass mark on 15 acceptors, whose depths were 0.20 eV from measured ones on average (75% of the mean depth), and mostly too large. Formation energies were checked only for 8 interstitial 3d metals in Si, and were 0.43 eV (16%) from measured ones on average, and mostly too low.", "formation_energies": "They are VASP's, all lowered by 0.14 eV, which is our DFT code's difference from it on single points at a charge of +1, each with its own elements. That is because VASP's PAW files here are lighter. At a charge of +7 the shifted energy still lies about 0.27 eV above our DFT code's."}, "values": {"host_band_gap_in_HSE06_eV": 5.68, "stable_charges": [7, 5, 3, 2, 1, -1, -3], "further_charges_may_be_stable": true, "transition_levels": [{"charges": "+7/+5", "above_valence_band_eV": 0.9, "below_conduction_band_eV": 4.78}, {"charges": "+5/+3", "above_valence_band_eV": 1.84, "below_conduction_band_eV": 3.85}, {"charges": "+3/+2", "above_valence_band_eV": 2.48, "below_conduction_band_eV": 3.2}, {"charges": "+2/+1", "above_valence_band_eV": 2.67, "below_conduction_band_eV": 3.01}, {"charges": "+1/-1", "above_valence_band_eV": 3.45, "below_conduction_band_eV": 2.23}, {"charges": "-1/-3", "above_valence_band_eV": 5.61, "below_conduction_band_eV": 0.08}], "formation_energy_with_fermi_level_at_valence_band_top_eV": {"+7": -9.23, "+6": -7.77, "+5": -7.42, "+4": -5.41, "+3": -3.75, "+2": -1.26, "+1": 1.41, "0": 4.88, "-1": 8.32, "-2": 14.12, "-3": 19.53}, "formation_energy_with_fermi_level_in_mid_gap_eV": 4.25, "growth_for_these_energies": {"favours_the_defect": "most", "chemical_potentials_from_elements_at_0_K_eV": {"As": -0.22, "O": -4.67}, "in_equilibrium_with": ["solid HfAs₂ from the Materials Project"]}, "unpaired_electrons": {"+7": 0, "+5": 0, "+3": 0, "+2": 1, "+1": 0, "-1": 0, "-3": 0}}, "bader_charges": {"method": "Bader's partition of r²SCAN's density in our DFT code, on VASP's structures and spins, in units of e. They are usually much smaller than formal charges.", "by_the_cell's_charge": {"+7": {"guest": 2.83, "atom_that_it_replaces": -1.34, "nearest_neighbours": [{"element": "O", "count": 6, "mean_charge": -1.31, "in_the_perfect_crystal": -1.36}]}, "+5": {"guest": 1.67, "atom_that_it_replaces": -1.34, "nearest_neighbours": [{"element": "O", "count": 4, "in_the_perfect_crystal": -1.35}]}, "+3": {"guest": 0.6, "atom_that_it_replaces": -1.34, "nearest_neighbours": [{"element": "O", "count": 2, "mean_charge": -1.29, "in_the_perfect_crystal": -1.36}]}, "+2": {"guest": 0.08, "atom_that_it_replaces": -1.34, "nearest_neighbours": [{"element": "O", "count": 2, "mean_charge": -1.29, "in_the_perfect_crystal": -1.34}]}, "+1": {"guest": -0.39, "atom_that_it_replaces": -1.34, "nearest_neighbours": [{"element": "O", "count": 1, "mean_charge": -1.27, "in_the_perfect_crystal": -1.34}]}, "−1": {"guest": -1.34, "atom_that_it_replaces": -1.34, "nearest_neighbours": [{"element": "Hf", "count": 4, "mean_charge": 2.56, "in_the_perfect_crystal": 2.73}, {"element": "O", "count": 7, "mean_charge": -1.37, "in_the_perfect_crystal": -1.37}]}, "−3": {"guest": -1.49, "atom_that_it_replaces": -1.34, "nearest_neighbours": [{"element": "Hf", "count": 5, "mean_charge": 2.45, "in_the_perfect_crystal": 2.73}, {"element": "O", "count": 4, "mean_charge": -1.37, "in_the_perfect_crystal": -1.36}]}}}, "second_code": {"method": "Our DFT code repeated the stable states in r²SCAN as single points on VASP's structures and spins, with its own PAW files and its own energies of the elements. It then searched each for a lower electronic state, with the spin free and the atoms held. The structures, the band edges, any change in a larger supercell and any hydrogen-like estimate are taken from the first calculation, so those aren't checked.", "levels_above_valence_band": {"(+7/+5)": {"VASP_eV": 0.9, "dft_eV": 0.93, "difference_as_percent_of_the_gap": 0.5}, "(+5/+3)": {"VASP_eV": 1.84, "dft_eV": 1.92, "difference_as_percent_of_the_gap": 1.4}, "(+3/+2)": {"VASP_eV": 2.48, "dft_eV": 2.54, "difference_as_percent_of_the_gap": 1.1}, "(+2/+1)": {"VASP_eV": 2.67, "dft_eV": 2.68, "difference_as_percent_of_the_gap": 0.0}, "(+1/−1)": {"VASP_eV": 3.45, "dft_eV": 3.44, "difference_as_percent_of_the_gap": -0.2}, "(−1/−3)": {"VASP_eV": 5.61, "dft_eV": 5.63, "difference_as_percent_of_the_gap": 0.5}}, "formation_energy_from_the_elements_in_mid_gap": {"VASP_eV": 8.84, "dft_eV": 8.7, "difference_as_percent": -1.6}, "search_by_charge": {"+7": "It found no state more than 0.05 eV lower.", "+5": "It found no state more than 0.05 eV lower.", "+3": "It found no state more than 0.05 eV lower.", "+2": "It found no state more than 0.05 eV lower.", "+1": "It found no state more than 0.05 eV lower.", "−1": "It found no state more than 0.05 eV lower.", "−3": "It found no state more than 0.05 eV lower."}}, "g0w0": {"method": "Our DFT code ran G₀W₀ from r²SCAN, without spin–orbit coupling, on the host's own cell, with a k-mesh of 3×3×3, and on the defect's closed shells, with the supercell's 72 sites and one k-point. A closed shell's quasiparticle gives the level with the atoms held, and our own code corrects that for the cell's size, taking its charge as a point. VASP's energy of the relaxation that follows is added where an electron leaves, and subtracted where one arrives. A level that takes several electrons at once is the mean of its steps. These levels weren't converged in the cell's size or checked against measurements, and a d or f level can depend strongly on the functional from which G₀W₀ starts.", "host's_gap_eV": 6.11, "levels": {"(+5/+3)": {"r²SCAN's_level_as_percent_of_HSE06's_gap": 32, "G₀W₀'s_level_above_its_valence_band_eV": 1.99, "as_percent_of_its_gap": 33, "steps": [{"from_charge": 5, "to_charge": 4, "G₀W₀'s_level_with_the_atoms_held_eV": 4.12, "r²SCAN's_relaxation_energy_eV": 1.83, "change_in_a_larger_supercell_eV": -0.02}, {"from_charge": 3, "to_charge": 4, "G₀W₀'s_level_with_the_atoms_held_eV": 0.6, "r²SCAN's_relaxation_energy_eV": 1.23, "change_in_a_larger_supercell_eV": -0.11}]}, "(+3/+2)": {"r²SCAN's_level_as_percent_of_HSE06's_gap": 44, "G₀W₀'s_level_above_its_valence_band_eV": 2.73, "as_percent_of_its_gap": 45, "steps": [{"from_charge": 3, "to_charge": 2, "G₀W₀'s_level_with_the_atoms_held_eV": 4.4, "r²SCAN's_relaxation_energy_eV": 1.62, "change_in_a_larger_supercell_eV": -0.05}]}, "(+2/+1)": {"r²SCAN's_level_as_percent_of_HSE06's_gap": 47, "G₀W₀'s_level_above_its_valence_band_eV": 2.81, "as_percent_of_its_gap": 46, "steps": [{"from_charge": 1, "to_charge": 2, "G₀W₀'s_level_with_the_atoms_held_eV": 1.65, "r²SCAN's_relaxation_energy_eV": 1.13, "change_in_a_larger_supercell_eV": 0.03}]}, "(+1/−1)": {"r²SCAN's_level_as_percent_of_HSE06's_gap": 61, "G₀W₀'s_level_above_its_valence_band_eV": 3.7, "as_percent_of_its_gap": 61, "steps": [{"from_charge": 1, "to_charge": 0, "G₀W₀'s_level_with_the_atoms_held_eV": 5.39, "r²SCAN's_relaxation_energy_eV": 1.58, "change_in_a_larger_supercell_eV": -0.05}, {"from_charge": -1, "to_charge": 0, "G₀W₀'s_level_with_the_atoms_held_eV": 2.65, "r²SCAN's_relaxation_energy_eV": 0.99}]}}}}, "HSE06": {"method": {"name": "HSE06 supercell at one k-point, with the atoms relaxed from where r²SCAN left them after a search in PBEsol, and corrected for its size, with r²SCAN's changes of energy in a larger supercell of 144 atoms", "program": "Our DFT code, after the semilocal runs in VASP 6.6.1, with our own scripts for the search, the relaxations and the size correction", "known_error": "As it's run here, 22 levels of single acceptors were 0.12 eV from measured ones on average, or 29% of their mean depth. It gave no value for 2 more, which may be the harder ones. The tests of the method as it's run here weren't blind: the calculation, and our rules for which values count, were refined after results on those cases had been seen, though nothing was fitted to them."}, "values": {"host_band_gap_eV": 5.72, "stable_charges": [7, 5, 3, 2, 1, -1], "further_charges_may_be_stable": true, "transition_levels": [{"charges": "+7/+5", "above_valence_band_eV": 1.12, "below_conduction_band_eV": 4.6}, {"charges": "+5/+3", "above_valence_band_eV": 1.97, "below_conduction_band_eV": 3.76}, {"charges": "+3/+2", "above_valence_band_eV": 2.68, "below_conduction_band_eV": 3.04}, {"charges": "+2/+1", "above_valence_band_eV": 2.71, "below_conduction_band_eV": 3.01}, {"charges": "+1/-1", "above_valence_band_eV": 3.55, "below_conduction_band_eV": 2.17}]}}, "DD-RSH-CAM": {"method": {"name": "DD-RSH-CAM supercell at one k-point, with the atoms relaxed from where r²SCAN left them after a search in PBEsol, and corrected for its size, with r²SCAN's changes of energy in a larger supercell of 144 atoms", "program": "Our DFT code, after the semilocal runs in VASP 6.6.1, with our own scripts for the search, the relaxations and the size correction", "known_error": "As it's run here, 20 levels of single acceptors were 0.53 eV from measured ones on average, or 122% of their mean depth, and mostly too deep. We count that as a miss. It gave no value for 4 more, which may be the harder ones. The tests of the method as it's run here weren't blind: the calculation, and our rules for which values count, were refined after results on those cases had been seen, though nothing was fitted to them."}, "values": {"host_band_gap_eV": 6.84, "stable_charges": [7, 5, 3, 1, -1, -3], "further_charges_may_be_stable": true, "transition_levels": [{"charges": "+7/+5", "above_valence_band_eV": 2.02, "below_conduction_band_eV": 4.82}, {"charges": "+5/+3", "above_valence_band_eV": 2.69, "below_conduction_band_eV": 4.15}, {"charges": "+3/+1", "above_valence_band_eV": 3.45, "below_conduction_band_eV": 3.39}, {"charges": "+1/-1", "above_valence_band_eV": 4.28, "below_conduction_band_eV": 2.56}, {"charges": "-1/-3", "above_valence_band_eV": 6.47, "below_conduction_band_eV": 0.37}]}}}, "formation_energy_from_the_elements_in_mid_gap": {"about": "The guest comes from its element at 0 K, and any atom that it replaces returns to its own, so no compound limits their chemical potentials. The Fermi level is in the middle of HSE06's gap, and each method has its own lowest charge there. The elements have r²SCAN's structures and magnetic orders in each method, but for weak moments and moves worth under 0.05 eV, and any change that r²SCAN found in a larger supercell is added in each. Unless it's noted otherwise, the r²SCAN and rev-vdW-DF2 values are VASP's, shifted by our DFT code's difference from it on single points in r²SCAN. The HSE06 value comes from the same code and supercells as its levels, with no dispersion forces. The rev-vdW-DF2 value comes from single points in VASP on r²SCAN's structures and spins, at each charge within 0.5 eV of the lowest in r²SCAN. HSE06's and rev-vdW-DF2's formation energies haven't been checked against measurements.", "r²SCAN": {"program": "VASP, shifted towards our DFT code", "charge": 1, "energy_eV": 8.7}, "HSE06": {"program": "our DFT code", "charge": 1, "energy_eV": 8.49, "by_charge_with_fermi_level_at_valence_band_top_eV": {"+7": -5.95, "+5": -3.7, "+3": 0.23, "+2": 2.91, "+1": 5.62, "−1": 12.73}}, "rev-vdW-DF2": {"program": "VASP, shifted towards our DFT code", "charge": 1, "energy_eV": 8.37}, "agreement": {"on_the_sign": "they agree", "spread_eV": 0.33, "spread_as_percent_of_the_mean_size": 4}}, "explaining_quantities": {"about": "These are for the first supercell, and the charges that came out stable, except those whose energy is only an estimate. Each functional relaxes from the last one's structure, and stops once it's predicted to gain under 8 meV more (16 in r²SCAN, after its first step), so distances may be a few hundredths of an Å off its own minimum, or still the last one's. One k-point can split bonds that should be equal, by as much as 6% for a soft centre in a narrow gap, and so a splitting of that size doesn't show a real distortion. A guest's move off its site may be false too. Orbitals are Kohn–Sham ones at the supercell's one k-point, which misses the band edges, and count from that functional's own valence-band top with no correction for the cell's charge, so they aren't transition levels. The nearest atoms needn't all be bonded.", "host_band_edges_on_r²SCAN's_structure_with_the_mean_potentials_aligned": {"r²SCAN": {"valence_band_top_eV": 0.0, "conduction_band_bottom_eV": 4.55}, "HSE06": {"valence_band_top_eV": -0.7, "conduction_band_bottom_eV": 4.98}}, "host_static_permittivity_in_r²SCAN_principal_values": [14.6, 18.2, 20.1], "r²SCAN": {"moments_and_shares": "within VASP's atomic spheres", "nearest_atoms_of_the_replaced_atom_Å": {"Hf": [2.04, 2.05, 2.13], "O": [2.53]}, "by_charge": {"+7": {"nearest_atoms_Å": {"O": [1.77, 1.77, 1.79, 1.87, 1.88, 1.97]}, "guest_off_its_site_Å": 2.58, "largest_move_of_a_host_atom_Å": 1.42, "the_cell's_moment_μB": 0, "highest_filled_orbital": {"eV": -0.18, "percent_on_the_guest": 0}, "lowest_empty_orbital": {"eV": 4.02, "percent_on_the_guest": 29}}, "+5": {"nearest_atoms_Å": {"O": [1.79, 1.87, 1.91, 2.07]}, "guest_off_its_site_Å": 1.89, "largest_move_of_a_host_atom_Å": 0.58, "the_cell's_moment_μB": 0, "highest_filled_orbital": {"eV": -0.13, "percent_on_the_guest": 8}, "lowest_empty_orbital": {"eV": 3.6, "percent_on_the_guest": 28}}, "+3": {"nearest_atoms_Å": {"O": [1.84, 1.91, 2.6], "Hf": [2.61]}, "guest_off_its_site_Å": 1.32, "largest_move_of_a_host_atom_Å": 0.49, "the_cell's_moment_μB": 0, "highest_filled_orbital": {"eV": 1.07, "percent_on_the_guest": 34}, "lowest_empty_orbital": {"eV": 3.47, "percent_on_the_guest": 30}}, "+2": {"nearest_atoms_Å": {"O": [1.95, 2.23, 2.56], "Hf": [2.56]}, "guest_off_its_site_Å": 1.52, "largest_move_of_a_host_atom_Å": 0.39, "the_cell's_moment_μB": 1, "moment_on_the_guest_μB": 0.32, "highest_filled_orbital": {"eV": 1.51, "percent_on_the_guest": 37}, "lowest_empty_orbital": {"eV": 2.74, "percent_on_the_guest": 38}}, "+1": {"nearest_atoms_Å": {"O": [2.01, 2.48], "Hf": [2.48, 2.56]}, "guest_off_its_site_Å": 1.31, "largest_move_of_a_host_atom_Å": 0.32, "the_cell's_moment_μB": 0, "highest_filled_orbital": {"eV": 1.65, "percent_on_the_guest": 35}, "lowest_empty_orbital": {"eV": 4.07, "percent_on_the_guest": 24}}, "-1": {"nearest_atoms_Å": {"Hf": [2.43, 2.43, 2.63, 2.82], "O": [2.74, 2.81, 2.82, 2.82, 2.87, 2.92, 2.94]}, "guest_off_its_site_Å": 0.93, "largest_move_of_a_host_atom_Å": 0.5, "the_cell's_moment_μB": 0, "highest_filled_orbital": {"eV": 2.17, "percent_on_the_guest": 38}, "lowest_empty_orbital": {"eV": 4.73, "percent_on_the_guest": 1}}, "-3": {"nearest_atoms_Å": {"Hf": [2.43, 2.54, 2.75, 2.79, 2.81], "O": [2.67, 2.68, 2.73, 2.78, 2.97]}, "guest_off_its_site_Å": 1.28, "largest_move_of_a_host_atom_Å": 0.91, "the_cell's_moment_μB": 0, "highest_filled_orbital": {"eV": 3.99, "percent_on_the_guest": 3}, "lowest_empty_orbital": {"eV": 4.76, "percent_on_the_guest": 1}}}}, "HSE06": {"moments_and_shares": "Hirshfeld's and Voronoi's, in our DFT code", "nearest_atoms_of_the_replaced_atom_Å": {"Hf": [2.04, 2.05, 2.13], "O": [2.53]}, "by_charge": {"+7": {"nearest_atoms_Å": {"O": [1.74, 1.76, 1.77, 1.85, 1.86, 1.96]}, "guest_off_its_site_Å": 2.57, "largest_move_of_a_host_atom_Å": 1.44, "the_cell's_moment_μB": 0, "highest_filled_orbital": {"eV": -0.15, "percent_on_the_guest": 0}, "lowest_empty_orbital": {"eV": 5.44}}, "+5": {"nearest_atoms_Å": {"O": [1.76, 1.83, 1.88, 2.05]}, "guest_off_its_site_Å": 1.91, "largest_move_of_a_host_atom_Å": 0.61, "the_cell's_moment_μB": 0, "highest_filled_orbital": {"eV": 0.08, "percent_on_the_guest": 22}, "lowest_empty_orbital": {"eV": 4.8, "percent_on_the_guest": 28}}, "+3": {"nearest_atoms_Å": {"O": [1.81, 1.87, 2.57], "Hf": [2.62]}, "guest_off_its_site_Å": 1.34, "largest_move_of_a_host_atom_Å": 0.51, "the_cell's_moment_μB": 0, "highest_filled_orbital": {"eV": 1.42, "percent_on_the_guest": 40}, "lowest_empty_orbital": {"eV": 4.73, "percent_on_the_guest": 34}}, "+2": {"nearest_atoms_Å": {"O": [1.92, 2.22, 2.55], "Hf": [2.56]}, "guest_off_its_site_Å": 1.53, "largest_move_of_a_host_atom_Å": 0.39, "the_cell's_moment_μB": 1, "moment_on_the_guest_μB": 0.46, "highest_filled_orbital": {"eV": 1.91, "percent_on_the_guest": 43}, "lowest_empty_orbital": {"eV": 3.8, "percent_on_the_guest": 43}}, "+1": {"nearest_atoms_Å": {"O": [1.97, 2.49], "Hf": [2.51, 2.57]}, "guest_off_its_site_Å": 1.34, "largest_move_of_a_host_atom_Å": 0.32, "the_cell's_moment_μB": 0, "highest_filled_orbital": {"eV": 2.02, "percent_on_the_guest": 42}, "lowest_empty_orbital": {"eV": 5.32, "percent_on_the_guest": 26}}, "-1": {"nearest_atoms_Å": {"Hf": [2.45, 2.46, 2.65, 2.79, 3.02], "O": [2.72, 2.8, 2.82, 2.82, 2.83, 2.91, 2.95]}, "guest_off_its_site_Å": 0.97, "largest_move_of_a_host_atom_Å": 0.51, "the_cell's_moment_μB": 0, "highest_filled_orbital": {"eV": 2.61, "percent_on_the_guest": 47}, "lowest_empty_orbital": {"eV": 5.88, "percent_on_the_guest": 2}}}}, "DD-RSH-CAM": {"moments_and_shares": "Hirshfeld's and Voronoi's, in our DFT code", "nearest_atoms_of_the_replaced_atom_Å": {"Hf": [2.04, 2.05, 2.13], "O": [2.52, 2.56]}, "by_charge": {"+7": {"nearest_atoms_Å": {"O": [1.73, 1.75, 1.76, 1.84, 1.84, 1.93]}, "guest_off_its_site_Å": 2.59, "largest_move_of_a_host_atom_Å": 1.44, "the_cell's_moment_μB": 0, "highest_filled_orbital": {"eV": -0.14, "percent_on_the_guest": 0}, "lowest_empty_orbital": {"eV": 6.64, "percent_on_the_guest": 7}}, "+5": {"nearest_atoms_Å": {"O": [1.75, 1.8, 1.86, 2.04], "Hf": [2.66]}, "guest_off_its_site_Å": 1.93, "largest_move_of_a_host_atom_Å": 0.64, "the_cell's_moment_μB": 0, "highest_filled_orbital": {"eV": 0.3, "percent_on_the_guest": 26}, "lowest_empty_orbital": {"eV": 5.89, "percent_on_the_guest": 27}}, "+3": {"nearest_atoms_Å": {"O": [1.79, 1.85, 2.56, 2.72], "Hf": [2.63]}, "guest_off_its_site_Å": 1.37, "largest_move_of_a_host_atom_Å": 0.52, "the_cell's_moment_μB": 0, "highest_filled_orbital": {"eV": 1.73, "percent_on_the_guest": 42}, "lowest_empty_orbital": {"eV": 5.89, "percent_on_the_guest": 33}}, "+1": {"nearest_atoms_Å": {"O": [1.93, 2.5], "Hf": [2.52, 2.57, 2.58]}, "guest_off_its_site_Å": 1.36, "largest_move_of_a_host_atom_Å": 0.33, "the_cell's_moment_μB": 0, "highest_filled_orbital": {"eV": 2.36, "percent_on_the_guest": 44}, "lowest_empty_orbital": {"eV": 6.48, "percent_on_the_guest": 24}}, "-1": {"nearest_atoms_Å": {"Hf": [2.44, 2.45, 2.64, 2.81, 3.04], "O": [2.73, 2.8, 2.81, 2.82, 2.86, 2.91, 2.94]}, "guest_off_its_site_Å": 0.96, "largest_move_of_a_host_atom_Å": 0.51, "the_cell's_moment_μB": 0, "highest_filled_orbital": {"eV": 2.88, "percent_on_the_guest": 48}, "lowest_empty_orbital": {"eV": 6.97, "percent_on_the_guest": 3}}, "-3": {"nearest_atoms_Å": {"Hf": [2.45, 2.56, 2.72, 2.81, 2.84], "O": [2.67, 2.68, 2.73, 2.78, 2.94]}, "guest_off_its_site_Å": 1.32, "largest_move_of_a_host_atom_Å": 0.9, "the_cell's_moment_μB": 0, "highest_filled_orbital": {"eV": 5.02, "percent_on_the_guest": 7}, "lowest_empty_orbital": {"eV": 7.0, "percent_on_the_guest": 5}}}}}, "structure": {"host": {"relaxed_in": "r²SCAN", "relaxed_by": "our DFT code", "cell": {"a": 5.113, "b": 5.182, "c": 5.295, "beta": 99.47}, "sites": [["Hf", "4e", 0.2237, 0.0419, 0.2917], ["O", "4e", 0.052, 0.7423, 0.5215], ["O", "4e", 0.4299, 0.1661, 0.6561]], "starting_structure": "a measured one from the Crystallography Open Database"}, "defect_in_r²SCAN": {"supercell_vectors_Å": [[5.978, -5.182, -5.23], [5.978, 5.182, -5.23], [3.385, 0.0, 10.441]], "the_16_nearest_atoms_from_the_guest_by_charge_Å": {"+7": [["O", -0.73, -0.63, -1.48], ["O", -0.8, -1.15, 1.09], ["O", -1.23, 1.3, 0.16], ["O", 1.17, 1.12, -0.93], ["O", 0.83, 0.77, 1.49], ["O", 1.47, -1.27, -0.35], ["Hf", 1.11, -0.44, -2.43], ["Hf", 0.46, 2.74, 0.52], ["Hf", -2.76, -0.09, 1.01], ["Hf", 2.78, -0.12, 1.05], ["Hf", 0.49, -2.91, 0.7], ["O", 1.47, -1.71, 2.2], ["Hf", -0.02, -0.53, 3.18], ["O", -1.72, 0.57, 2.73], ["O", -3.19, -1.52, -0.44], ["O", -0.46, 3.28, -1.31]], "+5": [["O", 0.32, -0.55, 1.67], ["O", -1.69, -0.76, 0.16], ["O", 0.76, -1.63, -0.65], ["O", -0.39, 1.77, 0.99], ["Hf", 2.27, -0.12, -1.41], ["Hf", -1.82, 0.5, 1.96], ["O", 2.48, 1.34, 0.09], ["Hf", -1.08, -2.73, -0.96], ["O", -1.63, -1.2, -2.34], ["Hf", 1.53, -2.36, 1.31], ["Hf", -1.24, 2.76, -0.78], ["O", -2.77, 1.52, 0.21], ["O", 3.07, -1.15, 0.29], ["O", 1.1, -0.55, -3.05], ["O", -1.9, 1.45, -2.36], ["O", -0.28, -3.22, 1.02]], "+3": [["O", 1.0, -1.53, 0.17], ["O", -1.08, -0.99, -1.22], ["O", -1.96, -1.25, 1.17], ["Hf", 2.53, -0.15, -0.63], ["O", -0.08, 1.96, 1.86], ["O", -1.58, 1.49, -1.65], ["Hf", -1.2, 0.3, 2.49], ["Hf", -0.86, 2.71, 0.0], ["O", 0.57, -0.75, 2.72], ["Hf", -0.29, 0.28, -2.86], ["O", 1.49, -0.71, -2.4], ["O", -2.4, 1.4, 0.9], ["Hf", -0.81, -2.83, -0.04], ["Hf", -3.05, -0.12, -0.45], ["O", 2.78, 1.31, 0.84], ["O", 1.0, 3.45, 0.09]], "+2": [["O", -0.26, 1.32, 1.41], ["O", -0.23, -0.51, -2.16], ["Hf", -2.21, 0.32, 1.26], ["O", 2.32, -0.91, -0.57], ["Hf", 1.56, 0.66, -1.94], ["O", 0.37, 2.32, -1.31], ["O", 1.69, -0.92, 2.07], ["Hf", 1.23, -2.47, 0.72], ["Hf", -1.55, -2.04, -1.57], ["O", -2.94, -0.86, -0.43], ["O", -2.57, 1.73, -0.25], ["O", -1.12, -0.52, 2.86], ["Hf", 1.08, 2.87, 0.64], ["O", 0.24, -2.94, -1.08], ["O", 2.66, 1.7, -0.31], ["Hf", 0.61, 0.61, 3.31]], "+1": [["O", -0.24, 1.44, 1.38], ["O", 0.9, -2.29, -0.32], ["Hf", 2.24, -0.6, -0.89], ["Hf", -1.17, 2.23, -0.46], ["Hf", -1.46, -0.22, 2.15], ["O", 0.28, -1.33, 2.49], ["O", -2.18, -1.68, 0.78], ["O", 2.69, 0.93, 0.5], ["O", -1.56, -1.63, -1.83], ["O", -2.69, 0.99, 0.57], ["O", -2.04, 1.05, -2.1], ["O", 0.74, 3.04, -0.26], ["O", 1.19, -1.08, -2.7], ["Hf", -0.59, -0.16, -3.13], ["Hf", -3.18, -0.55, -0.83], ["Hf", -0.96, -3.17, -0.46]], "-1": [["Hf", 2.31, -0.65, -0.4], ["Hf", -0.98, 2.23, 0.11], ["Hf", -0.39, -0.19, -2.6], ["O", 1.23, -2.45, 0.16], ["O", -2.01, 1.03, -1.66], ["O", -0.28, 1.69, 2.23], ["Hf", -1.19, -0.12, 2.55], ["O", -1.55, -1.82, -1.49], ["O", -1.99, -1.64, 1.25], ["O", -2.55, 0.99, 1.04], ["O", 1.39, -1.15, -2.32], ["Hf", -2.96, -0.55, -0.42], ["O", 2.78, 0.89, 1.01], ["O", 0.53, -1.22, 2.86], ["Hf", -0.74, -3.12, 0.01], ["O", 0.87, 3.07, 0.3]], "-3": [["Hf", -2.2, 0.53, 0.9], ["Hf", 1.12, -2.26, 0.35], ["O", 1.82, -0.8, 1.79], ["O", 2.4, -0.67, -0.99], ["O", -0.66, 2.21, 1.47], ["Hf", 1.41, 0.82, -2.22], ["O", -0.2, -0.36, -2.75], ["Hf", -1.47, -1.63, -1.73], ["Hf", 0.41, 0.79, 2.66], ["O", 0.26, 2.48, -1.61], ["O", -1.38, -0.1, 2.79], ["Hf", 0.9, 2.97, 0.35], ["O", 0.19, -2.81, -1.42], ["O", -3.15, -0.54, -0.84], ["O", 2.61, 1.94, -0.64], ["Hf", 3.24, 0.42, 0.72]]}}}, "notes": {"on all the methods": ["Charges from +7 to −3 were calculated, in a supercell of 72 atoms whose images lie 9.5 Å apart. There, at one mean-value k-point, away from Γ, VASP relaxed 292 defect structures with PBEsol, and then, with r²SCAN, the best at each charge that the defect held. A relaxation stops, often at its first step in the second functional, once it is predicted to gain under 4 meV more in the first or 8 meV in the second (16 after its first step), and that gain is counted. One that runs out of steps may have up to 50 meV left. The size correction (after Kumagai and Oba) uses a static permittivity of 15 to 20 by axis. Of the structures in PBEsol, 108 began from random distortions on the reported site, at charges of +7, +6, +5, +4, +3, +2, +1, 0, −1, −2 and −3, and 41 of these came to no usable end. Where PBEsol left other forms near the best there, the lowest few were relaxed in r²SCAN too. Last, 14 in PBEsol began from the best structure of a nearby charge. That stage, with its finds carried to nearby charges, lowered the first supercell's own state by 0.70 eV at +7, 0.40 eV at +5, 0.32 eV at +4 and 0.14 eV at +2. Since the first supercell's size can decide between close structures, three more of them, at charges of +5, +3 and +1, were relaxed in r²SCAN in a larger one too. No clearly lower state came of that. Each of two sites of O had its own search through the charges. The numbers here are for the site O2, on which the defect costs least in r²SCAN, to within 0.05 eV, at a charge of +1.", "The levels on the other site are only for information, and are from r²SCAN's energies in the first supercell, counted from HSE06's valence-band top. On O1 it costs 0.26 eV more in mid-gap, and has (+7/+5) at 1.30 eV; (+5/+3) at 1.56 eV; (+3/−1) at 3.26 eV.", "Only the nearest neighbours are listed, so longer bonds may be left out.", "An element's sites are numbered in the order in which the structure lists them.", "Every value leaves out spin–orbit coupling, which in r²SCAN hardly changes the host's gap.", "The host was relaxed with its symmetry kept. On a coarser k-mesh that both codes took, VASP's gap with the supercell's PAW files differs from our DFT code's in HSE06 by −0.087 eV (−1.5%), and in DD-RSH-CAM by −0.165 eV (−2.4%). The conduction-band bottom is set by our DFT code's gap, so depths below it from VASP's cells would change by as much against VASP's own.", "DD-RSH-CAM's share of exact exchange comes from the electronic permittivity in r²SCAN, and wasn't made self-consistent.", "The search can still miss a lower structure. In 91 settled defects of a random sample, twelve further random starting structures at each charge that they held lowered the least energy at some Fermi level by over 0.1 eV in 11, in r²SCAN's first supercell. The median of those falls was 0.4 eV (17% of the gap), and the largest 1.9 eV. Counting unstable charges too, 27 of 424 states fell by over 0.1 eV. This record's values include no such further random structures.", "At a charge of +5, +4 and +2, the stage with random starts replaced the search's earlier state, for a gain of under 0.5 eV. That earlier state may not have gone on to any larger supercell or hybrid, where it could be the lower. ", "To scale any error here, 0.1 eV is 1.8% of this crystal's gap in HSE06. The tests and other runs of ours that the methods' notes cite mostly used earlier builds of the programs."], "on r²SCAN": ["Aligned by the mean electrostatic potential, HSE06's valence-band top lies 0.70 eV below r²SCAN's, and its conduction-band bottom 0.43 eV above r²SCAN's, whose gap is 4.55 eV with the supercell's settings. Unless it is said below, a deep level stays put while those edges move, so its depth changes by that edge's shift.", "With r²SCAN, VASP also relaxed the states that are stable or nearly so in a larger supercell, of 144 atoms whose images lie 12.4 Å apart, and corrected them likewise. That changed their energies by +0.36 eV at +7, −0.19 eV at +6, +0.21 eV at +5, +0.19 eV at +4, +0.08 eV at +3, +0.03 eV at +2, +0.06 eV at +1, +0.01 eV at 0, +0.01 eV at −1, +0.29 eV at −2 and +0.27 eV at −3. The results include those changes, while the structures and the relaxation that follows a capture are the first cell's. Any other charge takes the change of the nearest one that was repeated. Counting from the valence-band top, the first cell alone gave (+7/+5) at 0.97 eV; (+5/+3) at 1.91 eV; (+3/+2) at 2.53 eV; (+2/+1) at 2.65 eV; (+1/−1) at 3.48 eV; (−1/−3) at 5.48 eV. A still larger cell might move (−1/−3) by up to as much again, either way.", "The level (+7/+5) takes more than one electron at once (negative U), and there the charge +6 lies 0.56 eV higher. The level (+5/+3) takes more than one electron at once (negative U), and there the charge +4 lies 0.17 eV higher. The level (+1/−1) takes more than one electron at once, but there the charge 0 lies 0.02 eV higher, so near that a negative U isn't shown. The level (−1/−3) takes more than one electron at once (negative U), and there the charge −2 lies 0.19 eV higher.", "At a charge of −1, it has 4 Hf at 2.43 to 2.82 Å and 7 O at 2.74 to 2.94 Å, where O had 3 Hf at 2.04 to 2.14 Å and 5 O at 2.53 to 2.93 Å, and lies 0.9 Å off the site. At a charge of +1, it has 1 O at 2.01 Å, where O had 3 Hf at 2.04 to 2.14 Å (of which 3 Hf are now 2.48 to 3.19 Å away), and lies 1.3 Å off the site. At a charge of −3, it has 5 Hf at 2.43 to 2.81 Å and 4 O at 2.67 to 2.78 Å, where O had 3 Hf at 2.04 to 2.14 Å and 2 O at 2.79 to 2.83 Å, and lies 1.3 Å off the site, and one O atom has moved 0.9 Å away from the defect's site. At a charge of +2, with one unpaired electron and 43% of the atoms' spin on one As, it has 2 O at 1.95 to 2.23 Å, where O had 3 Hf at 2.04 to 2.14 Å (of which 3 Hf are now 2.56 to 3.00 Å away), and lies 1.5 Å off the site. At a charge of +3, it has 2 O at 1.84 to 1.91 Å, where O had 3 Hf at 2.04 to 2.14 Å (of which 3 Hf are now 2.61 to 2.89 Å away), and lies 1.3 Å off the site.", "Of that relaxation, 0.32 eV is the correction for the cell's size, mostly for the ions' polarisation beyond it. The motion and its forces are only those within the cell. By the forces that set off that motion, the phonons' mean energy is 54 meV, and so the Huang–Rhys factor is 18. That makes the band 0.54 eV wide at half its height in the cold, and 0.62 eV at 300 K. The two states' parabolas cross 1.5 eV up, which is the classical barrier to capture without light. Any error in HSE06's gap passes into these energies. That isn't among the levels above, since the state at a charge of 0 misses being stable by 0.02 eV where it comes nearest. Stiff modes rule the phonons' mean energy, so the Huang–Rhys factor is a lower bound. The hole is taken from its band's edge, though by this method it first traps itself in this crystal, by 0.40 eV, which would lower the zero-phonon line by as much. In our tests of an earlier version of this method in GaN, emission peaks were 0.15 to 0.9 eV too low, or 4 to 26% of its gap.", "That near the conduction-band bottom, and at so high a charge, (−1/−3) may not lie in the gap at all, given the error of the correction for the cell's size. At a charge of +7 the correction for the cell's size is 5.5 eV. It takes the charge as a point, and hasn't been tested here at so high a charge, so what rests on that state is less sure than usual.", "O₂ is taken as no richer than at 1000 K and 1 bar, and all else is at 0 K. With the Fermi level less than 1.48 eV above the valence-band top its energy is below zero, so it would form until it had pushed the Fermi level back.", "The size correction reaches 5.5 eV in the first supercell, so the energy at a charge of +7, +6, +5 and +4 is less sure. The level (−1/−3) lies inside r²SCAN's own conduction band, and would leave the gap if it moved with that edge to HSE06's. The charge +2 is stable by only 0.10 eV, which is within this method's error, so it may not be stable at all. Its structure at a charge of +7 and +5 isn't described here, and may differ by bonds that are broken or made. HSE06 often makes so wide a gap too narrow, by a few tenths of an eV or, in the widest, by over 2 eV, so levels may lie further from one edge or both than is given, and one just inside the true gap may be missed. The edges' error also passes into the formation energies of charged states, and of those with a shallow or localised carrier.", "The chemical potentials rest on energies at 0 K in r²SCAN, by our DFT code, of the elements, the host and any competing phases, each relaxed within its symmetry and searched for lower magnetic states in small cells. Those phases were picked from lists of known and predicted crystals by earlier calculations and learned potentials' estimates, so one may have been missed. Unmeasured cells that seem to be only the host with a little of the guest weren't counted.", "The formation energy depends only on the difference between the two chemical potentials, and other pairs may give the same.", "Between the charges −1 and −3 this As's Bader charge changes by only 0.15 e, so the carriers that make that difference probably lie mostly on the host's atoms."], "on HSE06": ["Our DFT code then relaxed the perfect cell and eleven of the defect's structures in HSE06, on the same lattice. The perfect cell's atoms hardly moved. The valence-band top and the gap of 5.72 eV are HSE06's by our DFT code for the crystal's own cell, whose atoms were relaxed likewise, but on a k-mesh and with its symmetry kept. That widened the gap by 0.04 eV.", "At each structure's end our DFT code searched for a lower electronic state, with the net spin free. The atoms were held in that search, so it can miss a state that is lower only once they have moved. For the states that count it found none more than 0.03 eV lower.", "With r²SCAN, VASP also relaxed the states that are stable or nearly so in a larger supercell, of 144 atoms whose images lie 12.4 Å apart, and corrected them likewise. That changed their energies by +0.36 eV at +7, −0.19 eV at +6, +0.21 eV at +5, +0.19 eV at +4, +0.08 eV at +3, +0.03 eV at +2, +0.06 eV at +1, +0.01 eV at 0, +0.01 eV at −1, +0.29 eV at −2 and +0.27 eV at −3. HSE06 wasn't run in that cell, and its energies at those charges are given the same changes. A still larger cell might move a level by up to as much again, either way. Any other charge takes the change of the nearest one that was repeated.", "As the Fermi level rises through the gap, the defect's charge goes from +7 to +5, then +3, then +2, then +1, then −1. (+7/+5) lies 1.12 eV above the valence-band top and 4.60 eV below the conduction-band bottom. It takes more than one electron at once (negative U), and there the charge +6 lies 0.68 eV higher. (+5/+3) lies 1.97 eV above the valence-band top and 3.76 eV below the conduction-band bottom. It takes more than one electron at once (negative U), and there the charge +4 lies 0.25 eV higher. (+3/+2) lies 2.68 eV above the valence-band top and 3.04 eV below the conduction-band bottom. (+2/+1) lies 2.71 eV above the valence-band top and 3.01 eV below the conduction-band bottom. (+1/−1) lies 3.55 eV above the valence-band top and 2.17 eV below the conduction-band bottom. It takes more than one electron at once, but there the charge 0 lies 0.09 eV higher, so near that a negative U isn't shown.", "Counting from the valence-band top, the study from r²SCAN's energies, in HSE06's gap of 5.68 eV on r²SCAN's structure, has (+7/+5) at 0.90 eV; (+5/+3) at 1.84 eV; (+3/+2) at 2.48 eV; (+2/+1) at 2.68 eV; (+1/−1) at 3.45 eV; (−1/−3) at 5.61 eV.", "At a charge of +1, it has 1 O at 1.97 Å, where O had 3 Hf at 2.04 to 2.14 Å (of which 3 Hf are now 2.51 to 3.20 Å away), and lies 1.3 Å off the site. At a charge of +2, with one unpaired electron and 46% of the atoms' spin on one As, it has 2 O at 1.92 to 2.22 Å, where O had 3 Hf at 2.04 to 2.14 Å (of which 3 Hf are now 2.56 to 3.00 Å away), and lies 1.5 Å off the site. At a charge of +3, it has 2 O at 1.81 to 1.87 Å, where O had 3 Hf at 2.04 to 2.14 Å (of which 3 Hf are now 2.62 to 2.88 Å away), and lies 1.3 Å off the site. At a charge of +5, it has 4 O at 1.76 to 2.05 Å, where O had 3 Hf at 2.04 to 2.14 Å (of which 3 Hf are now 2.66 to 3.68 Å away), and lies 1.9 Å off the site.", "At a charge of −3 it can rearrange, but the best such structure that was found misses being stable by 0.07 eV where it comes nearest: it has 5 Hf at 2.44 to 2.81 Å and 5 O at 2.66 to 2.95 Å, where O had 3 Hf at 2.04 to 2.14 Å and 2 O at 2.79 to 2.83 Å, and lies 1.3 Å off the site, and one O atom has moved 0.9 Å away from the defect's site.", "The defect's own relaxation in HSE06 gained 0.04 eV at +7, 0.05 eV at +6, 0.04 eV at +5, 0.03 eV at +4, 0.03 eV at +3, 0.02 eV at +2, 0.02 eV at +1, 0.01 eV at 0, 0.02 eV at −1, 0.02 eV at −2 and 0.03 eV at −3.", "The following capture's numbers are only for information, and aren't settled, since one of its two states isn't counted as stable. At a charge of −1 the defect can capture a hole from the valence-band top, which frees 3.46 eV. The atoms then move, by 2.6 amu^½ Å in mass-weighted distance, and give 0.96 eV to phonons, so the emission peaks at 2.50 eV. Of that relaxation, 0.33 eV is the correction for the cell's size, mostly for the ions' polarisation beyond it. The motion and its forces are only those within the cell. By the forces that set off that motion, the phonons' mean energy is 55 meV, and so the Huang–Rhys factor is 17. That makes the band 0.54 eV wide at half its height in the cold, and 0.61 eV at 300 K. The two states' parabolas cross 1.6 eV up, which is the classical barrier to capture without light. Any error in HSE06's gap passes into these energies. This capture is at the level (0/−1), 3.46 eV above the valence-band top and 2.26 eV below the conduction-band bottom. That isn't among the levels above, since the state at a charge of 0 misses being stable by 0.09 eV where it comes nearest. In that state, with one unpaired electron and 49% of the atoms' spin on one As, it has 4 Hf at 2.46 to 2.81 Å and 8 O at 2.60 to 2.99 Å, where O had 3 Hf at 2.04 to 2.14 Å and 5 O at 2.53 to 2.94 Å, and lies 1.0 Å off the site.", "At a charge of +7 the correction for the cell's size is 4.2 eV. It takes the charge as a point, and hasn't been tested here at so high a charge, so what rests on that state is less sure than usual.", "The charge +2 is stable by only 0.01 eV, which is within this method's error, so it may not be stable at all. HSE06 often makes so wide a gap too narrow, by a few tenths of an eV or, in the widest, by over 2 eV, so levels may lie further from one edge or both than is given, and one just inside the true gap may be missed."], "on DD-RSH-CAM": ["Our DFT code then relaxed the perfect cell and eleven of the defect's structures in DD-RSH-CAM, on the same lattice. The perfect cell's atoms moved by up to 0.02 Å, which gained 0.04 eV, and the defect's structures were given the same moves beforehand. The valence-band top and the gap of 6.84 eV are DD-RSH-CAM's by our DFT code for the crystal's own cell, whose atoms were relaxed likewise, but on a k-mesh and with its symmetry kept. That widened the gap by 0.09 eV. DD-RSH-CAM's share of exact exchange falls from 100% at short range to 22% at long range, which is the inverse of the crystal's electronic permittivity, and is half way between at 0.3 Å. Where a band edge is made of d levels whose shell isn't full, DD-RSH-CAM's gap can be far too wide: by 1 to 3 eV in the monoxides from MnO to NiO (Liu et al., 2020, J. Phys.: Condens. Matter 32, 015502). In our tests it is 0.7 eV too wide in TiO₂, whose shell is empty, and in LiCoO₂, whose cobalt has no moment, it is 6.5 eV where HSE06 gives 4.2.", "At each structure's end our DFT code searched for a lower electronic state, with the net spin free. The atoms were held in that search, so it can miss a state that is lower only once they have moved. For the states that count it found none more than 0.03 eV lower.", "With r²SCAN, VASP also relaxed the states that are stable or nearly so in a larger supercell, of 144 atoms whose images lie 12.4 Å apart, and corrected them likewise. That changed their energies by +0.36 eV at +7, −0.19 eV at +6, +0.21 eV at +5, +0.19 eV at +4, +0.08 eV at +3, +0.03 eV at +2, +0.06 eV at +1, +0.01 eV at 0, +0.01 eV at −1, +0.29 eV at −2 and +0.27 eV at −3. DD-RSH-CAM wasn't run in that cell, and its energies at those charges are given the same changes. A still larger cell might move a level by up to as much again, either way. Any other charge takes the change of the nearest one that was repeated.", "As the Fermi level rises through the gap, the defect's charge goes from +7 to +5, then +3, then +1, then −1, then −3. (+7/+5) lies 2.02 eV above the valence-band top and 4.82 eV below the conduction-band bottom. It takes more than one electron at once (negative U), and there the charge +6 lies 0.73 eV higher. (+5/+3) lies 2.69 eV above the valence-band top and 4.15 eV below the conduction-band bottom. It takes more than one electron at once (negative U), and there the charge +4 lies 0.32 eV higher. (+3/+1) lies 3.45 eV above the valence-band top and 3.39 eV below the conduction-band bottom. It takes more than one electron at once, but there the charge +2 lies 0.01 eV higher, so near that a negative U isn't shown. (+1/−1) lies 4.28 eV above the valence-band top and 2.56 eV below the conduction-band bottom. It takes more than one electron at once (negative U), and there the charge 0 lies 0.13 eV higher. (−1/−3) lies 6.47 eV above the valence-band top and 0.37 eV below the conduction-band bottom. It takes more than one electron at once (negative U), and there the charge −2 lies 0.16 eV higher.", "Counting from the valence-band top, the study from r²SCAN's energies, in HSE06's gap of 5.7 eV, has (+7/+5) at 0.90 eV; (+5/+3) at 1.84 eV; (+3/+2) at 2.48 eV; (+2/+1) at 2.68 eV; (+1/−1) at 3.45 eV; (−1/−3) at 5.61 eV. That puts (+7/+5) 4.78 eV, (+5/+3) 3.85 eV, (+3/+2) 3.20 eV, (+2/+1) 3.01 eV, (+1/−1) 2.23 eV and (−1/−3) 0.08 eV below HSE06's conduction-band bottom.", "At a charge of −1, it has 4 Hf at 2.44 to 2.81 Å and 7 O at 2.73 to 2.94 Å, where O had 3 Hf at 2.04 to 2.13 Å and 5 O at 2.52 to 2.95 Å, and lies 1.0 Å off the site. At a charge of +1, it has 1 O at 1.93 Å, where O had 3 Hf at 2.04 to 2.13 Å (of which 3 Hf are now 2.52 to 3.23 Å away), and lies 1.4 Å off the site. At a charge of +3, it has 2 O at 1.79 to 1.85 Å, where O had 3 Hf at 2.04 to 2.13 Å (of which 3 Hf are now 2.63 to 2.88 Å away), and lies 1.4 Å off the site. At a charge of +5, it has 4 O at 1.75 to 2.04 Å, where O had 3 Hf at 2.04 to 2.13 Å (of which 3 Hf are now 2.66 to 3.68 Å away), and lies 1.9 Å off the site.", "The defect's own relaxation in DD-RSH-CAM gained 0.13 eV at +7, 0.16 eV at +6, 0.14 eV at +5, 0.09 eV at +4, 0.08 eV at +3, 0.05 eV at +2, 0.05 eV at +1, 0.03 eV at 0, 0.04 eV at −1, 0.03 eV at −2 and 0.05 eV at −3.", "The following capture's numbers are only for information, and aren't settled, since one of its two states isn't counted as stable. At a charge of −1 the defect can capture a hole from the valence-band top, which frees 4.15 eV. The atoms then move, by 2.6 amu^½ Å in mass-weighted distance, and give 1.05 eV to phonons, so the emission peaks at 3.10 eV. Of that relaxation, 0.34 eV is the correction for the cell's size, mostly for the ions' polarisation beyond it. The motion and its forces are only those within the cell. By the forces that set off that motion, the phonons' mean energy is 56 meV, and so the Huang–Rhys factor is 19. That makes the band 0.57 eV wide at half its height in the cold, and 0.64 eV at 300 K. The two states' parabolas cross 2.3 eV up, which is the classical barrier to capture without light. Any error in DD-RSH-CAM's gap passes into these energies. This capture is at the level (0/−1), 4.15 eV above the valence-band top and 2.69 eV below the conduction-band bottom. That isn't among the levels above, since the state at a charge of 0 misses being stable by 0.13 eV where it comes nearest.", "At a charge of +7 the correction for the cell's size is 4.3 eV. It takes the charge as a point, and hasn't been tested here at so high a charge, so what rests on that state is less sure than usual."]}, "run_times": ["HSE06 single point, with a search for lower states, in our DFT code (72 atoms): 380 s on 8 vCPUs (AMD EPYC).", "HSE06 relaxation, with a search for lower states, in our DFT code, 5 runs (72 atoms): 234 to 1,803 s each on 8 vCPUs (AMD EPYC, Intel Xeon).", "HSE06 band edges of the host in our DFT code (12 atoms): 18 s on 16 vCPUs (AMD EPYC).", "HSE06 relaxation of the host's own cell in our DFT code (12 atoms): 77 s on 8 vCPUs (AMD EPYC).", "HSE06 band edges of the host in our DFT code (12 atoms): 34 s on 8 vCPUs (AMD EPYC).", "HSE06 relaxation, with a search for lower states, in our DFT code, 5 runs (72 atoms): 21 to 30 s each on one H200.", "HSE06 relaxation, with a search for lower states, in our DFT code, 2 runs (72 atoms): 22 to 25 s each on one H100.", "DD-RSH-CAM single point, with a search for lower states, in our DFT code (72 atoms): 658 s on 8 vCPUs (AMD EPYC).", "DD-RSH-CAM relaxation, with a search for lower states, in our DFT code, 5 runs (72 atoms): 457 to 3,042 s each on 8 vCPUs (AMD EPYC, Intel Xeon).", "DD-RSH-CAM band edges of the host in our DFT code (12 atoms): 44 s on 16 vCPUs (AMD EPYC).", "DD-RSH-CAM relaxation of the host's own cell in our DFT code (12 atoms): 110 s on 8 vCPUs (AMD EPYC).", "DD-RSH-CAM band edges of the host in our DFT code (12 atoms): 155 s on 8 vCPUs (Intel Xeon).", "DD-RSH-CAM relaxation, with a search for lower states, in our DFT code, 3 runs (72 atoms): 39 to 51 s each on one H100.", "DD-RSH-CAM relaxation, with a search for lower states, in our DFT code, 4 runs (72 atoms): 32 to 42 s each on one H200.", "HSE06 single point, with a search for lower states, in our DFT code (72 atoms): 23 s on one H200.", "DD-RSH-CAM single point, with a search for lower states, in our DFT code (72 atoms): 53 s on one H200.", "HSE06 single point of a reference in our DFT code, 2 runs (2 atoms): 10 to 57 s each on 8 vCPUs (AMD EPYC).", "r²SCAN single point, with a search for lower states, in our DFT code, 8 runs (72 atoms): 47 to 148 s each on 8 vCPUs (AMD EPYC, Intel Xeon).", "r²SCAN single point of a reference in our DFT code, 2 runs (2 atoms): 6 to 9 s each on 8 vCPUs (AMD EPYC).", "G₀W₀ of the host in our DFT code (12 atoms): 7 s on 32 vCPUs (AMD EPYC).", "G₀W₀ of a doped supercell in our DFT code, 4 runs (72 atoms): 81 to 92 s each on 16 vCPUs (AMD EPYC)."]}